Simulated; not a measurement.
{"material": "amorphous SiO₂/largely crystalline HfO₂ with an oxide layer of 75% P and 25% La", "family": "dipole layers between amorphous silica and largely crystalline hafnia", "design": {"dopant": "La", "codopant": "P", "share": 75}, "added_cations_1e14_per_cm2": {"La": 1.81, "P": 5.44}, "method": "Learned potentials made this structure. NEP89 quenched the two films, and PET-MAD relaxed them, and then, with every mass set to 25 u, melted the middle of the stack at 5000 K, held it at 3200 K for 4.5 ps, cooled it to 1400 K in 9 ps and then to 100 K, and relaxed it. r²SCAN at 500 eV (PAW, Γ point, dipole correction) then relaxed it for up to 12 steps, towards 0.12 eV/Å. Atoms tagged 0 stayed where the potentials put them, and those tagged 2 moved as one body. The undoped stacks' and crystalline oxides' values were calculated beforehand in the DFT code, with the same PAW files. A threshold shift is the vacuum step of a blank, which is the same stack with a layer of HfO₂, less this stack's. In trials with P alone, no chain of bonds joined the silica to the hafnia in 3 of 16 cells. The shift of such a cell is that of two separate faces with the oxide between them, and not of a bonded gate stack.", "check_against_measurements": "This method missed its check: for six elements, differences between mean shifts were 0.32 V off, where 0.25 was allowed and predicting no change gives 0.44. That supports a large change's direction, and not its size. The other quantities are unchecked. No measured shift was compared for P.", "limits": "There is no silicon channel, gate metal or fixed charge, and the layer was put at the interface by hand. The potentials have no explicit long-range electrostatics. PET-MAD's energies favour large dipoles more than r²SCAN's do, so it probably exaggerates differences between layers. The slab's free faces can set its gap. The melt's height is fixed by an assumed volume for each oxide, which the added thickness mostly repeats.", "note": "This is one small glass. Its step scatters from glass to glass by 0.6 to 1.2 V, depending on the layer, so only the mean of many is a prediction. A state's shares are as the DFT code divides it among the atoms, and another division would give other shares.", "zero_of_the_shifts": "The blank only adds HfO₂ to HfO₂, which should shift nothing, yet its vacuum step lies 0.26 ± 0.05 V from that of the stack with no layer, for an unknown cause. So the zero of these shifts is unsure by about that much, and those from the blank were mostly more negative than the measured ones.", "threshold_shift_of_all_cells_V": {"mean": -0.51, "standard_error": 0.103, "cells": 127, "mean_from_the_stack_with_no_layer": -0.246}, "r2SCAN": {"vacuum_step_hafnia_less_silica_eV": -1.991, "slab_gap_eV": 3.444, "highest_filled_state_shares": {"Si": 0.0, "O": 0.95, "Hf": 0.0, "P": 0.04, "La": 0.01}, "lowest_empty_state_shares": {"Si": 0.0, "O": 0.39, "Hf": 0.61, "P": 0.0, "La": 0.0}, "threshold_shift_V": 0.159, "largest_force_left_eV_per_angstrom": 0.104, "dopants": {"La": {"effective_coordination_number": 5.37, "oxygen_bond_angstrom": 2.427, "share_of_its_oxygens_on_Si": 0.4, "share_of_its_oxygens_on_Hf": 0.2}, "P": {"effective_coordination_number": 3.87, "oxygen_bond_angstrom": 1.534, "share_of_its_oxygens_on_Si": 0.14, "share_of_its_oxygens_on_Hf": 0.55}}, "Si_O_Si_bridges": 45, "oxygens_on_one_Si": 6, "O_O_bonds": 0}, "structure_from_the_learned_potentials": {"cell_angstrom": [10.5, 10.5, 30.0], "elements": "Si O O O O Si O Si O O O O O O O O Si O O O O Si Si O Si Si Si Si O O O O O O O O O Si O O O Si Si O O O Si O Si Si Si Si O O Si O O O O O O O Si Si O O Si Si O Si O O Hf O O O Hf O O Hf O Hf Hf Hf O O O Hf Hf Hf O O O O O O O O O O O Hf O Hf Hf O O O Hf Hf O Hf O Hf O O O O O Hf Hf O O O O O Hf O O O O Hf Hf O Hf O O O O O O O Hf Hf O P O O O P O O O O O P O O La O O O La P P P O O O O", "tags": "11111001100110100000000001110111011111111100100110011011011010110000000121211111112121121212121212212222112111111121222221222111221221112222122211111111111111111111111111", "positions_angstrom": [[1.777, 9.429, 11.168], [5.873, 3.9, 11.153], [8.559, 10.116, 12.813], [3.589, 5.347, 11.25], [4.298, 0.218, 10.353], [8.188, 0.898, 6.736], [1.486, 5.811, 5.087], [3.804, 0.939, 11.726], [2.634, 8.022, 10.95], [5.612, 6.841, 7.083], [10.018, 4.666, 8.346], [7.974, 5.569, 11.298], [9.712, 5.064, 13.223], [2.063, 1.444, 7.707], [8.755, 9.105, 10.324], [3.98, 1.221, 5.758], [5.26, 0.381, 6.329], [0.76, 6.857, 7.402], [5.217, 0.581, 7.929], [10.128, 4.132, 5.84], [8.543, 2.496, 7.062], [6.962, 6.324, 7.882], [1.515, 7.2, 5.996], [6.756, 0.891, 5.924], [4.861, 9.972, 9.037], [2.365, 6.406, 10.907], [9.812, 2.613, 10.623], [9.089, 1.076, 13.296], [9.312, 0.175, 5.761], [3.639, 2.53, 11.374], [7.394, 5.788, 13.9], [1.111, 6.227, 11.914], [3.102, 7.544, 6.21], [0.355, 9.098, 11.843], [2.502, 0.049, 12.099], [5.752, 9.534, 14.441], [6.253, 9.361, 9.622], [0.608, 4.786, 12.423], [1.607, 10.197, 9.756], [10.461, 1.742, 9.369], [6.644, 5.335, 9.154], [4.363, 3.959, 11.749], [1.259, 4.335, 5.8], [4.125, 8.691, 8.344], [1.781, 5.878, 9.506], [7.865, 5.227, 7.016], [2.407, 1.551, 6.076], [8.85, 7.593, 12.581], [8.462, 6.044, 12.746], [0.943, 5.465, 8.223], [9.067, 4.085, 7.095], [7.744, 9.158, 9.064], [9.768, 1.628, 11.911], [0.387, 9.993, 7.626], [9.245, 8.989, 11.869], [8.162, 2.2, 13.917], [1.448, 0.438, 5.38], [8.324, 3.245, 10.21], [4.381, 4.009, 13.379], [7.754, 7.709, 8.314], [0.304, 3.812, 11.152], [8.077, 10.421, 8.081], [7.21, 4.464, 10.42], [3.182, 4.797, 14.178], [0.643, 8.482, 5.443], [5.111, 9.277, 6.004], [0.287, 9.986, 6.002], [4.492, 8.036, 6.888], [2.027, 2.975, 5.343], [0.948, 0.635, 8.627], [1.867, 4.512, 7.303], [1.805, 4.318, 13.394], [8.341, 9.641, 23.375], [9.108, 8.617, 19.013], [4.46, 9.634, 24.861], [5.668, 2.444, 20.732], [9.424, 0.889, 20.783], [2.594, 0.886, 19.285], [5.096, 1.301, 15.588], [2.276, 6.127, 19.533], [6.646, 7.606, 19.245], [5.093, 7.866, 20.85], [0.506, 0.88, 24.472], [1.34, 9.772, 18.496], [7.226, 0.892, 23.092], [8.448, 4.142, 19.035], [5.75, 9.829, 20.126], [5.758, 0.887, 24.485], [7.252, 5.827, 18.425], [3.098, 6.125, 23.381], [3.512, 9.544, 21.3], [1.651, 9.627, 24.899], [9.044, 6.252, 21.06], [4.46, 6.129, 24.863], [5.866, 6.062, 21.16], [1.653, 6.125, 24.9], [0.356, 10.12, 20.239], [6.906, 6.141, 24.913], [1.655, 2.626, 24.899], [0.875, 4.793, 19.971], [4.51, 4.385, 22.898], [0.508, 7.878, 24.476], [4.506, 0.882, 22.9], [0.507, 4.378, 24.475], [1.997, 2.848, 19.564], [6.885, 5.559, 16.58], [4.463, 2.637, 24.854], [3.365, 4.377, 19.344], [6.973, 2.644, 19.235], [9.953, 8.096, 20.824], [0.216, 2.423, 20.38], [4.261, 0.757, 20.598], [1.592, 3.266, 17.631], [9.603, 4.298, 20.683], [9.753, 0.892, 22.888], [3.197, 2.595, 21.235], [9.758, 7.886, 22.892], [4.51, 7.877, 22.903], [9.71, 9.641, 24.846], [5.757, 4.387, 24.487], [8.344, 6.141, 23.381], [3.969, 7.495, 19.236], [7.228, 7.889, 23.095], [6.906, 2.638, 24.907], [6.903, 9.639, 24.904], [1.132, 7.8, 19.764], [4.781, 4.408, 20.796], [8.064, 0.826, 19.25], [1.98, 0.877, 23.084], [9.712, 6.136, 24.854], [5.963, 4.416, 19.08], [8.342, 2.642, 23.376], [3.096, 9.628, 23.382], [8.55, 9.554, 21.309], [7.196, 9.482, 18.709], [3.292, 6.155, 21.274], [9.755, 4.389, 22.892], [1.984, 7.876, 23.091], [7.228, 4.394, 23.097], [1.98, 4.377, 23.086], [8.342, 2.684, 21.22], [9.714, 2.637, 24.848], [5.759, 7.885, 24.49], [3.096, 2.629, 23.377], [6.887, 2.415, 16.998], [4.645, 0.065, 14.475], [0.28, 4.523, 15.866], [2.84, 4.136, 15.674], [2.625, 6.621, 17.516], [1.45, 3.65, 16.171], [6.433, 10.362, 17.079], [9.267, 6.401, 17.901], [9.486, 2.102, 16.453], [3.041, 9.132, 17.679], [0.675, 0.389, 16.957], [0.091, 1.289, 15.869], [4.934, 7.673, 16.943], [8.15, 8.428, 16.876], [8.345, 3.945, 15.409], [5.143, 1.547, 18.32], [3.694, 6.284, 14.366], [10.203, 0.609, 14.527], [5.761, 7.174, 14.872], [9.385, 7.891, 17.595], [5.85, 1.272, 16.956], [3.657, 7.735, 17.7], [4.743, 0.872, 13.091], [0.26, 8.369, 17.213], [1.286, 2.245, 15.41], [3.294, 10.151, 14.855]]}, "structure_after_r2SCAN": {"cell_angstrom": [10.5, 10.5, 30.0], "elements": "Si O O O O Si O Si O O O O O O O O Si O O O O Si Si O Si Si Si Si O O O O O O O O O Si O O O Si Si O O O Si O Si Si Si Si O O Si O O O O O O O Si Si O O Si Si O Si O O Hf O O O Hf O O Hf O Hf Hf Hf O O O Hf Hf Hf O O O O O O O O O O O Hf O Hf Hf O O O Hf Hf O Hf O Hf O O O O O Hf Hf O O O O O Hf O O O O Hf Hf O Hf O O O O O O O Hf Hf O P O O O P O O O O O P O O La O O O La P P P O O O O", "tags": "11111001100110100000000001110111011111111100100110011011011010110000000121211111112121121212121212212222112111111121222221222111221221112222122211111111111111111111111111", "positions_angstrom": [[1.686, 9.438, 11.179], [5.813, 3.897, 11.126], [8.334, 10.087, 12.645], [3.554, 5.374, 11.26], [4.236, 0.206, 10.322], [8.188, 0.898, 6.736], [1.486, 5.811, 5.087], [3.697, 0.966, 11.647], [2.561, 8.034, 11.0], [5.612, 6.841, 7.083], [10.018, 4.666, 8.346], [7.905, 5.557, 11.265], [9.631, 5.014, 13.16], [2.063, 1.444, 7.707], [8.78, 9.044, 10.264], [3.98, 1.221, 5.758], [5.26, 0.381, 6.329], [0.76, 6.857, 7.402], [5.217, 0.581, 7.929], [10.128, 4.132, 5.84], [8.543, 2.496, 7.062], [6.962, 6.324, 7.882], [1.515, 7.2, 5.996], [6.756, 0.891, 5.924], [4.861, 9.972, 9.037], [2.313, 6.416, 10.922], [9.732, 2.598, 10.548], [8.876, 1.031, 13.15], [9.312, 0.175, 5.761], [3.56, 2.551, 11.272], [7.325, 5.766, 13.862], [1.037, 6.197, 11.888], [3.102, 7.544, 6.21], [0.274, 9.124, 11.876], [2.377, 0.124, 12.04], [5.492, 9.438, 14.323], [6.254, 9.375, 9.631], [0.522, 4.746, 12.356], [1.558, 10.162, 9.742], [10.43, 1.738, 9.32], [6.591, 5.336, 9.131], [4.298, 3.952, 11.705], [1.259, 4.335, 5.8], [4.125, 8.691, 8.344], [1.775, 5.882, 9.506], [7.865, 5.227, 7.016], [2.407, 1.551, 6.076], [8.805, 7.565, 12.565], [8.403, 6.02, 12.713], [0.943, 5.465, 8.223], [9.067, 4.085, 7.095], [7.736, 9.157, 9.048], [9.632, 1.601, 11.818], [0.387, 9.993, 7.626], [9.17, 8.955, 11.83], [7.963, 2.162, 13.776], [1.448, 0.438, 5.38], [8.252, 3.239, 10.128], [4.296, 3.936, 13.337], [7.754, 7.709, 8.314], [0.224, 3.786, 11.08], [8.077, 10.421, 8.081], [7.147, 4.453, 10.383], [3.06, 4.679, 14.128], [0.643, 8.482, 5.443], [5.111, 9.277, 6.004], [0.287, 9.986, 6.002], [4.492, 8.036, 6.888], [2.027, 2.975, 5.343], [0.948, 0.635, 8.627], [1.867, 4.512, 7.303], [1.718, 4.214, 13.288], [7.812, 9.385, 23.162], [8.616, 8.344, 18.8], [3.931, 9.378, 24.648], [5.182, 2.213, 20.582], [8.97, 0.633, 20.574], [2.135, 0.648, 19.103], [4.79, 1.192, 15.463], [1.823, 5.873, 19.286], [6.196, 7.365, 19.133], [4.625, 7.634, 20.668], [-0.022, 0.624, 24.259], [0.928, 9.534, 18.282], [6.697, 0.636, 22.879], [8.032, 3.91, 18.83], [5.277, 9.606, 19.957], [5.229, 0.631, 24.272], [6.842, 5.603, 18.287], [2.569, 5.869, 23.168], [3.018, 9.305, 21.087], [1.122, 9.371, 24.686], [8.562, 5.994, 20.813], [3.932, 5.873, 24.65], [5.357, 5.839, 21.04], [1.124, 5.868, 24.687], [-0.127, 9.859, 19.994], [6.377, 5.885, 24.7], [1.127, 2.37, 24.686], [0.431, 4.536, 19.758], [3.982, 4.128, 22.684], [-0.02, 7.622, 24.263], [3.978, 0.626, 22.687], [-0.021, 4.121, 24.262], [1.54, 2.612, 19.369], [6.49, 5.311, 16.454], [3.935, 2.38, 24.641], [2.931, 4.137, 19.141], [6.542, 2.428, 19.117], [9.476, 7.835, 20.598], [-0.255, 2.173, 20.169], [3.788, 0.523, 20.4], [1.286, 3.034, 17.437], [9.165, 4.042, 20.474], [9.224, 0.636, 22.675], [2.702, 2.356, 21.042], [9.229, 7.63, 22.679], [3.982, 7.621, 22.69], [9.182, 9.385, 24.633], [5.228, 4.131, 24.274], [7.815, 5.884, 23.168], [3.516, 7.233, 19.058], [6.7, 7.633, 22.882], [6.378, 2.382, 24.694], [6.374, 9.382, 24.692], [0.649, 7.529, 19.534], [4.303, 4.177, 20.612], [7.605, 0.574, 19.08], [1.451, 0.621, 22.871], [9.183, 5.879, 24.641], [5.56, 4.21, 18.971], [7.813, 2.385, 23.164], [2.568, 9.372, 23.169], [8.067, 9.294, 21.091], [6.723, 9.244, 18.569], [2.763, 5.896, 21.067], [9.226, 4.133, 22.678], [1.455, 7.62, 22.878], [6.699, 4.138, 22.884], [1.451, 4.121, 22.873], [7.86, 2.439, 21.003], [9.185, 2.381, 24.635], [5.23, 7.628, 24.277], [2.567, 2.373, 23.164], [6.567, 2.198, 16.928], [4.397, -0.02, 14.336], [0.109, 4.41, 15.698], [2.664, 3.938, 15.578], [2.247, 6.395, 17.276], [1.236, 3.484, 15.988], [6.018, 10.17, 16.95], [8.861, 6.166, 17.652], [9.266, 1.975, 16.306], [2.634, 8.893, 17.5], [0.429, 0.216, 16.737], [-0.149, 1.158, 15.689], [4.591, 7.502, 16.841], [7.655, 8.148, 16.654], [8.134, 3.854, 15.324], [4.719, 1.369, 18.168], [3.528, 6.17, 14.353], [9.95, 0.485, 14.36], [5.604, 7.097, 14.803], [8.915, 7.663, 17.367], [5.487, 1.102, 16.842], [3.268, 7.504, 17.514], [4.605, 0.851, 13.013], [-0.239, 8.221, 16.992], [1.042, 2.104, 15.194], [3.033, 10.065, 14.654]]}, "run_times": ["melt and quench of 2 cells with the learned potential PET-MAD, 64 runs (170 atoms): 2,454 to 5,757 s each on 4 vCPUs (AMD EPYC, Intel Xeon).", "r²SCAN relaxation, 128 runs (170 atoms): 108 to 1,222 s each on 16 vCPUs (AMD EPYC, Intel Xeon).", "HSE06 single point, 4 runs (170 atoms): 408 to 921 s each on 16 vCPUs (AMD EPYC, Intel Xeon)."]}